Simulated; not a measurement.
{"formula": "Ag6Al5", "space_group": "Cm", "property": "electric field gradients and quadrupole couplings", "method": {"name": "r²SCAN", "program": "dft", "known_error": "In our tests on 74 crystals, 83 quadrupole couplings of various elements lay typically 10% from the measured ones, and within 25% four times in five, though small ones can be far off."}, "notes": ["The gradients are for atoms at rest. Vzz is the tensor's principal value of largest size. A coupling is the size of eQVzz/h, for the isotope's tabulated quadrupole moment Q (Stone, IAEA, INDC(NDS)-0833, 2021). A site's number counts its element's sites in the structure's order."], "caution": "Some of these results are doubtful; see the notes after them.", "structure": {"cell": {"a": 14.839, "b": 2.909, "c": 8.408, "beta": 91.64}, "sites": [["Ag", "2a", 0, 0, 0], ["Ag", "2a", 0.0843, 0, 0.4357], ["Ag", "2a", 0.1793, 0, 0.898], ["Ag", "2a", 0.3659, 0, 0.8011], ["Ag", "2a", 0.7259, 0, 0.6146], ["Ag", "2a", 0.816, 0, 0.0927], ["Al", "2a", 0.2709, 0, 0.3568], ["Al", "2a", 0.4501, 0, 0.2662], ["Al", "2a", 0.5466, 0, 0.7195], ["Al", "2a", 0.6367, 0, 0.1687], ["Al", "2a", 0.9082, 0, 0.5397]], "relaxed_in": "r²SCAN", "starting_structure": "a calculated one from the Alexandria database"}, "values": {"sites": {"Ag1": {"Vzz_1e21_V_per_m2": -2.3, "asymmetry": 0.06}, "Ag2": {"Vzz_1e21_V_per_m2": -1.31, "asymmetry": 0.69}, "Ag3": {"Vzz_1e21_V_per_m2": 1.78, "asymmetry": 0.81}, "Ag4": {"Vzz_1e21_V_per_m2": -1.71, "asymmetry": 0.44}, "Ag5": {"Vzz_1e21_V_per_m2": 2.18, "asymmetry": 0.42}, "Ag6": {"Vzz_1e21_V_per_m2": -1.69, "asymmetry": 0.73}, "Al1": {"Vzz_1e21_V_per_m2": -0.97, "asymmetry": 0.48, "Vzz_axis": "at 35° to its shortest bond (to Ag)", "isotope": "27Al", "quadrupole_coupling_size_MHz": 3.45, "highest_NQR_line_MHz": 0.993}, "Al2": {"Vzz_1e21_V_per_m2": -1.02, "asymmetry": 0.1, "Vzz_axis": "at 34° to its shortest bond (to Ag)", "isotope": "27Al", "quadrupole_coupling_size_MHz": 3.63, "highest_NQR_line_MHz": 1.09}, "Al3": {"Vzz_1e21_V_per_m2": -0.53, "asymmetry": 0.36, "Vzz_axis": "towards a neighbouring Ag", "isotope": "27Al", "quadrupole_coupling_size_MHz": 1.89, "highest_NQR_line_MHz": 0.553}, "Al4": {"Vzz_1e21_V_per_m2": -0.49, "asymmetry": 0.22, "Vzz_axis": "at 45° to its shortest bond (to Ag)", "isotope": "27Al", "quadrupole_coupling_size_MHz": 1.73, "highest_NQR_line_MHz": 0.515}, "Al5": {"Vzz_1e21_V_per_m2": -0.74, "asymmetry": 0.22, "Vzz_axis": "at 35° to its shortest bond (to Ag)", "isotope": "27Al", "quadrupole_coupling_size_MHz": 2.64, "highest_NQR_line_MHz": 0.783}}}, "ground_state": {"method": "r²SCAN", "program": "dft", "energy_above_hull_meV_per_atom": 36, "magnetic_order": "none"}, "notes_on_the_results": {"notes": ["At Al3, a coarser mesh of k-points changes the gradient by 5%.", "At Al4, a coarser mesh of k-points changes the gradient by 11%.", "At Al5, a coarser mesh of k-points changes the gradient by 7%.", "By Löwdin's projections, Al1's p orbital along the axis of Vzz holds 0.95 electrons, and the two across it 0.73 each on average; Al2's p orbital along the axis of Vzz holds 0.82 electrons, and the two across it 0.80 each on average; Al5's p orbital along the axis of Vzz holds 0.86 electrons, and the two across it 0.72 each on average. These counts move charge from anions to cations, so they compare only between sites with like neighbours, and to about 0.03 electron. In our tests such counts followed large changes of a gradient, but not always those of about 10%.", "At Ag1, Ag2, Ag3, Ag4, Ag5 and Ag6, a coarser mesh of k-points may change the gradient by up to a quarter, or by 0.04 × 10²¹ V/m² where it is small.", "Where the asymmetry is near 1, Vzz's sign and axis say little."]}, "run_times": {"this_property": ["r²SCAN single point with electric field gradients, 2 runs (11 atoms): 18 s (480 k-points) and 31 s (1,080 k-points) on 16 vCPUs (AMD EPYC).", "r²SCAN single point (11 atoms, 480 k-points): 17 s on 16 vCPUs (AMD EPYC).", "Together these used 18 vCPU-minutes."]}}